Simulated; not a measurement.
{"formula": "Ti5Co4Cu", "space_group": "P4/mmm", "property": "magnetic moments under pressure", "method": {"name": "r²SCAN, from cells of slightly less and more volume with the shape and atoms relaxed, at 0 K", "program": "dft", "known_error": "In our tests of r²SCAN on three strongly magnetic metals, the net moment's fall with pressure was within 12% of the measured one in two of them, but three times too small in YFe₂, and in 29 crystals whose d ln m/d ln V was 1 or more, another meta-GGA found no magnetic order in half, and typically differed by a factor of two in the rest."}, "notes": ["The remaining notes are on the crystal's structure and ground state.", "r²SCAN puts the magnetic metals Cr, Fe and Co too low in energy beside many of their compounds, so one that has been made can seem unstable, most of all where that element is among its competing phases.", "r²SCAN can give a metal moments that are too large, or that the real one lacks, and can choose the wrong order."], "values": {"log_moment_slope_with_log_volume": 1.93, "hydrostatic_bulk_modulus_GPa": 155}, "structure": {"cell": {"a": 2.999, "c": 15.065}, "sites": [["Ti", "1a", 0, 0, 0], ["Ti", "2g", 0, 0, 0.1979], ["Ti", "2g", 0, 0, 0.3956], ["Co", "2h", 0.5, 0.5, 0.0987], ["Co", "2h", 0.5, 0.5, 0.2972], ["Cu", "1d", 0.5, 0.5, 0.5]], "relaxed_in": "r²SCAN", "starting_structure": "a calculated one from the Alexandria database"}, "ground_state": {"method": "r²SCAN", "program": "dft", "energy_above_hull_meV_per_atom": 22, "magnetic_order": "ferromagnetic"}, "notes_on_the_results": {"notes": ["With 2% less and more volume (steps of 0.02 in ln V), and the shape and atoms relaxed, in the same magnetic order, the pressure changes by +3.23 and −2.96 GPa, which is a bulk modulus of 155 GPa. Each 1% of volume changes a by 0.34% and c by 0.33%.", "The integral of the spin density's size, which is 0.89 μB per atom, changes by −3.90% when squeezed and by +3.83% when stretched, so d ln m/d ln V is 1.93. The net moment changes by +0.024 and −0.019 μB per formula unit."]}, "run_times": {"this_property": ["r²SCAN relaxation in a fixed cell, 5 runs (10 atoms, 676 k-points, spin-polarised): from 17 s (1 step) to 38 s (3 steps) on 16 vCPUs (AMD EPYC), summing to 2.2 min."]}}